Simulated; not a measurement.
{"formula": "Ti2IrPtCu2In2", "space_group": "P-4m2", "property": "Mössbauer parameters", "of": {"nucleus": "193Ir"}, "method": {"name": "r²SCAN", "program": "dft", "known_error": "These runs use's own PAW data, which differ from the ground state's."}, "notes": ["Spin–orbit coupling is left out, which can move the gradients at and beside Ir, Pt and In. In our tests it moved some heavy elements' by next to nothing, and Bi's in Bi₂Se₃ by over half."], "structure": {"cell": {"a": 4.453, "c": 6.314}, "sites": [["Ti", "2g", 0, 0.5, 0.2416], ["Ir", "1a", 0, 0, 0], ["Pt", "1c", 0.5, 0.5, 0.5], ["Cu", "1b", 0.5, 0.5, 0], ["Cu", "1d", 0, 0, 0.5], ["In", "2g", 0, 0.5, 0.7485]], "relaxed_in": "r²SCAN", "starting_structure": "a calculated one from the Open Quantum Materials Database"}, "values": {"sites": {"Ir": {"isomer_shift_mm_per_s": 0.73, "quadrupole_splitting_mm_per_s": 0.17, "Vzz_1e21_V_per_m2": 1.09, "asymmetry": 0, "Vzz_axis": "along c"}}}, "ground_state": {"method": "r²SCAN", "program": "dft", "energy_above_hull_meV_per_atom": 68, "magnetic_order": "none"}, "notes_on_the_results": {"notes": ["The parameters are for atoms at rest. Velocities are for the γ ray of 73 keV. The splitting has the sign of eQVzz, for the ground level's tabulated quadrupole moment Q of +751 mb (Stone, IAEA, INDC(NDS)-0833, 2021).", "By Löwdin's projections in the DFT code, Ir's d orbitals hold 8.13 electrons, and dxy + dx²−y² − (dxz + dyz)/2 − dz² is −0.02, with z along the axis of Vzz. These counts move charge from anions to cations, so they compare only between sites with like neighbours, and to about 0.03 electron. A positive imbalance makes Vzz more positive, but uneven p orbitals, which aren't counted, often outweigh it.", "The isomer shift is against Ir metal, from the density at the nucleus by a straight line that is fitted to the measured shifts of 7 sites. So few sites make the known error itself unsure, and five of them are complex ions, which we calculated in salts of our own choice."]}, "run_times": {"this_property": ["r²SCAN single point with electric field gradients (8 atoms, 2,916 k-points): 72 s on 4 vCPUs (Intel Xeon).", "r²SCAN single point with electric field gradients on a coarser k-mesh as a check (8 atoms, 1,372 k-points): 71 s on 4 vCPUs (Intel Xeon).", "r²SCAN single point (8 atoms, 720 k-points): 48 s on 4 vCPUs (AMD EPYC).", "Together these used 13 vCPU-minutes."]}}